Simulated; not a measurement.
{"formula": "NbPd6Pt2", "space_group": "C2/m", "property": "orbital make-up of the electronic states", "method": {"name": "r²SCAN, with Löwdin's projections of the states", "program": "our DFT code", "known_error": "In our tests on 61 crystals, our DFT code and VASP agreed within 0.05 eV on a centre and 1 point on a share nine times in ten, but another choice of orbitals often changes a share by 10 to 60% of itself, and typically moves a centre by 0.1 eV, or by 0.3 for an early metal's d and 0.7 for a metal's p."}, "notes": ["Our DFT code projects the states on free atoms' orbitals, made orthogonal by Löwdin's method, and our own script averages over energy, so counts and shares are approximate.", "A shell's centre is the mean energy of the middle 80% of its filled states, over all its element's atoms, and its marks are the means around their 10% and 90% points. Its count includes its share of the bonds, so a formally empty shell has one too.", "Energies are from the Fermi level, and states are counted down to −12 eV, or −17 for Nb 4d. A shell may have gaps between its marks, so its centre is a mean and needn't be a level. Weight in a distant band can pull a mark far out, and the centre too.", "Densities of states are of both spins, and are converged to about 5%, except beside narrow peaks and in dips. Those at the Fermi level are averaged over about 0.1 eV, so beside a steep edge they take in its tail.", "The rest of the states lies in shells that aren't named, such as most elements' outer s, or in no orbital, as between the atoms. Most metals' empty p shells aren't projected on, so their neighbours' counts and shares take in part of that weight.", "These states are calculated without spin–orbit coupling, which would split Pt 5d."], "structure": {"cell": {"a": 11.765, "b": 3.908, "c": 6.244, "beta": 108.09}, "sites": [["Nb", "2a", 0, 0, 0], ["Pd", "4i", 0.1113, 0, 0.6713], ["Pd", "4i", 0.2215, 0, 0.3308], ["Pd", "4i", 0.3361, 0, 0.9978], ["Pt", "4i", 0.4467, 0, 0.6735]], "relaxed_in": "r²SCAN", "starting_structure": "a calculated one from the Alexandria database"}, "values": {"filled_shells": {"Nb 4d": {"electrons_per_atom": 3.9, "centre_eV": -3.46, "lower_mark_eV": -5.6, "upper_mark_eV": -0.9}, "Pd 4d": {"electrons_per_atom": 9.3, "centre_eV": -2.84, "lower_mark_eV": -5.0, "upper_mark_eV": -0.8}, "Pt 5d": {"electrons_per_atom": 8.9, "centre_eV": -3.3, "lower_mark_eV": -5.3, "upper_mark_eV": -0.8}}, "states_at_the_fermi_level_per_eV_per_atom": 0.71, "mean_states_per_eV_per_atom_in_ranges_from_the_fermi_level": {"−1.5 to 0 eV": 1.31, "−0.3 to 0 eV": 1.07, "0 to 0.3 eV": 0.59, "0 to 1.5 eV": 0.55}, "shares_at_the_fermi_level_percent": {"Pd 4d": 57, "Pt 5d": 22, "Nb 4d": 8, "the rest": 13}, "states_at_the_fermi_level_per_eV_per_atom_of_its_element": {"Nb 4d": 0.54, "Pd 4d": 0.61, "Pt 5d": 0.7}}, "ground_state": {"method": "r²SCAN", "program": "our DFT code", "energy_above_hull_meV_per_atom": 0, "magnetic_order": "none"}, "notes_on_the_results": {"notes": ["Within 1.5 eV of the Fermi level the density of states, per eV and atom and averaged over about 0.1 eV, is highest (1.67) at the lower end of that range. Within 1.5 eV of the Fermi level it is lowest (0.40) at +0.40 eV."]}, "run_times": {"this_property": ["Our DFT code, r²SCAN single point with density of states (9 atoms, 600 k-points, 3,564-point k-mesh for the density of states): 66 s on 16 vCPUs (AMD EPYC)."]}}